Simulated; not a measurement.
{"step": "Ir(hfac)(CO)2* → Ir(CO)2* + hfac*", "covered_by": "CH3*, 10 in the cell, or 5.5 a nm²", "abbreviations": {"hfac": "hexafluoroacetylacetonate, C5HO2F6"}, "face": "Ir(211)", "about": "Part of a network of reactions for the thermal atomic layer deposition of Ir on itself. The slab was cut from the crystal at rev-vdW-DF2's lattice (a = 3.859 Å), and is 8.5 Å thick, with its lowest 50% of atoms held. It has (111) terraces three atoms wide, between (100) steps. In rev-vdW-DF2's tests of this slab with Cl, CO and an adatom, a finer k-mesh than the energies' moved an energy of adsorption by up to 0.008 eV (0.4%), a wider cell (where the site was the same) by 0.009 eV (0.5%), and more held layers by 0.02 eV (1.2%), where the percentages are of those energies' mean size.", "method": "Plane-wave PAW DFT in our DFT code. rev-vdW-DF2 made the structures and vibrations, from starts that learned potentials proposed, and r²SCAN+rVV10, optB88-vdW and RPBE are single points on those structures. optB88-vdW is close kin to rev-vdW-DF2, so their agreement shows little. RPBE has no dispersion, so it binds large fragments too weakly, to the slab and to each other. A star marks what is adsorbed. Energies are electronic, with no zero-point energy unless they say so. PET-MAD ran with D3 dispersion. The slab is Ir120, with its lowest 60 atoms held, in a cell of 1.82 nm² by 27.5 Å, with a dipole correction. Its k-mesh is 2×2 shifted for structures and 2×2 shifted for energies, which are extrapolated from a Gaussian smearing of 0.2 eV. Each energy had a search for lower electronic states. rev-vdW-DF2's also tested for a magnet, and the other methods have spin only where it found one. In a bond or a structure the slab's atoms are marked (s) and the layer's (l), and z is from the slab's highest atom under the layer alone. Atoms count as bonded within 1.22 times the sum of their covalent radii plus 0.1 Å, and hollows of different stacking aren't told apart. Wavenumbers are with the slab held still, so by the reduced mass the stretch of a bond to one of its atoms is too low, by up to about half where that atom is much the lighter. The layer is held still too, so the stretch of a heavy atom's bond to one of its light atoms can be several times too low. The layer's copies are spectators, and whatever the equation names is added to them. Every structure has that same count, which stay whole on the slab but are arranged anew, and its energy is taken against the layer alone, as its own search arranged it, which needn't be the lowest way. What is added can squeeze the spectators into the rest of a small cell, which can cost more than on a wide face at this coverage. Only a metal atom that is added, bare or in a complex, may bond to spectators, and not if one of its ligands is their like. Any other bond to one counts as another species, and so as another step. Whether such a layer would form, or last at a process's temperature, isn't tested here. Each reactant and product is at its lowest found, in a cell of its own with the whole layer. But Ir(hfac)(CO)2* was sought by landing the free molecule, so a lower form may lie behind a barrier. A path may pass through such a form, and the values still count from the given one.", "the_layer_alone_in_rev-vdW-DF2": {"copies_by_their_bonds": {"C to 1 Ir": 8, "C to 2 Ir; H to 1 Ir": 2}}, "search": "The learned potential PET-MAD began 32 scans, tried tops in 64 further arrangements of the spectators, and refined the lowest. DFT tried 1 of its lowest paths, and a lower one may exist. Moves between sites, of the spectators too, are taken to be faster than the step.", "known_errors": ["Against 15 barriers of small molecules on Ru, Rh, Ir and NiAl, derived from measurements (three are those of functionals that match molecular beams, one of them RPBE), the mean absolute error was 0.41 eV (46% of the mean size) in rev-vdW-DF2, 0.50 (55%) in r²SCAN+rVV10, 0.35 (39%) in optB88-vdW and 0.16 (18%) in RPBE. On average rev-vdW-DF2 put the 7 from the gas 0.56 eV (77%) too low, the 5 splittings on the surface 0.29 eV (31%) too low and the 3 recombinations 0.28 eV (22%) too high. In rev-vdW-DF2, 29 differences between them of over 0.2 eV (0.87 on average) were 58% off, and 86% had the right sign. So rev-vdW-DF2 missed our pass mark (0.2 eV and 25%, with differences under 50% off and 85% right in sign). RPBE met it. Trends between faces are barely tested. No measured case had a halogen, a precursor or a large ligand, or was on Mo or a silicide.", "In all 26 whole reactions that were checked against tabulated enthalpies (of metal halides, carbonyls and RuO₄), all four methods put the way from the gaseous precursor to the film too far uphill, by a mean 1.6 to 1.9 eV a molecule (47% to 57% of the mean size). Their spread doesn't show this error, and how it's shared among the steps is unknown.", "That check is of clean faces. Among spectators only two values were checked, water's binding among O on Ru and CO's barrier to burning among O on Rh (with 0.44 of a layer, against the measured 0.5), and the mean absolute error was 0.18 eV (20% of the mean size) in rev-vdW-DF2, 0.33 (37%) in r²SCAN+rVV10, 0.18 (21%) in optB88-vdW and 0.27 (30%) in RPBE. These are too few for a pass.", "A lower arrangement may exist. A fragment that is no step's reactant has seldom had such a start.", "Of 161 random states and tops on covered faces, a search twice as long from another seed found one lower by over 0.1 eV for 29 (18%), by 1.12 eV at most, and only a higher one for 25. It found one for 1 of the 2 that had none.", "In 14 random cases with no spin in the narrower cells, VASP's r²SCAN+rVV10 gave the saddles' heights over their two ends within 0.008 eV of this program's on average (1.0% of their mean size), and 0.04 eV at worst."], "outcome": "The top is a saddle that was converged on DFT's forces, with a negative curvature along its mode. DFT relaxations from its two sides gave the structures before and after it. Those could stop at 0.05 eV/Å, so either may be a shelf and no true minimum.", "top_above_the_reactants_eV": {"covered": {"rev-vdW-DF2": 0.48, "r²SCAN+rVV10": 0.61, "optB88-vdW": 0.46, "RPBE": 0.25, "range": "0.36 eV, 80% of their mean size (0.15 eV without RPBE)"}, "clean": {"rev-vdW-DF2": 0.31, "r²SCAN+rVV10": 0.34, "optB88-vdW": 0.26, "RPBE": 0.08}}, "top_above_the_free_molecule_eV": {"covered": {"rev-vdW-DF2": -2.17, "r²SCAN+rVV10": -2.79, "optB88-vdW": -2.25, "RPBE": 1.2, "range": "3.99 eV, 190% of their mean size (0.62 eV without RPBE)", "signs": "differ, but only by RPBE's"}, "clean": {"rev-vdW-DF2": -3.9, "r²SCAN+rVV10": -4.67, "optB88-vdW": -3.86, "RPBE": -1.57}}, "rise_of_the_top_from_the_clean_face_eV": {"rev-vdW-DF2": 1.73, "r²SCAN+rVV10": 1.88, "optB88-vdW": 1.62, "RPBE": 2.76, "range": "1.14 eV, 57% of their mean size (0.26 eV without RPBE)", "signs": "agree"}, "entrance": "PET-MAD pressed the molecule through the layer onto the slab and lifted it off in several ways, and DFT relaxed only the highest point of the lowest one or two, with the height of its centre held and springs that keep its bonds from stretching far, which can raise it. A point whose layer then moved by over 0.8 Å is passed over, so the easiest way in may be lower. It lay 3.5 Å from the slab, and at -0.50 eV against the free molecule in rev-vdW-DF2. So no clear barrier over the gas was seen, but the potential may hide one further in.", "rates": {"about": "By transition-state theory, at kT/h over the highest in free energy of the top and the two sides, with no tunnelling, diffusion or count of equivalent paths. Where two fragments meet, a constant is per site, and is to be multiplied by both coverages. The adsorbate's atoms vibrate harmonically on a rigid slab, with imaginary modes and those under 50 cm⁻¹ raised to that, which understates the entropy of what is loosely bound. They leave out the layer's own vibrations and the entropy of its arrangements. The products apart have no energy here, so no rise to them is counted.", "°C": [200, 300, 400], "forward": {"rev-vdW-DF2_zero_point_change_to_the_top_eV": -0.02, "rev-vdW-DF2_prefactor_over_the_top_at_300_°C_per_s": "8.8e+12", "log10_rate_constant_per_s": {"rev-vdW-DF2": [8.0, 8.9, 9.5], "r²SCAN+rVV10": [6.7, 7.8, 8.6], "optB88-vdW": [8.2, 9.1, 9.7], "RPBE": [10.5, 10.9, 11.3], "range": [3.8, 3.1, 2.7], "range_without_RPBE": [1.5, 1.3, 1.1]}}, "from_the_gas": {"about": "Of an ideal gas that is trapped at every collision, and then either leaves or takes this step, on 15 sites a nm². It assumes a free way to where the path begins, which may be a ready hole in the layer, so the real chance may be orders of magnitude lower.", "collisions_per_site_and_s_at_10_Pa": [3800.0, 3400.0, 3200.0], "log10_chance_per_collision_if_the_way_in_is_free": {"rev-vdW-DF2": [0.0, 0.0, 0.0], "r²SCAN+rVV10": [0.0, 0.0, 0.0], "optB88-vdW": [0.0, 0.0, 0.0], "RPBE": [-18.9, -16.6, -15.0], "range": [18.9, 16.6, 15.0], "range_without_RPBE": [0.0, 0.0, 0.0]}}}, "in_rev-vdW-DF2": {"apart": {"Ir(hfac)(CO)2*": "Ir to 5 Ir; C to 1 Ir (×3); O to 1 Ir"}, "along_the_path": {"before": {"eV_against_the_top_on_the_structures_mesh": -0.46, "parting_Ir1–O11_Å": 2.19, "bonded": "Ir to 5 Ir; C to 1 Ir (×3); O to 1 Ir"}, "top": {"eV_against_the_top_on_the_structures_mesh": 0.0, "parting_Ir1–O11_Å": 3.01, "bonded": "Ir to 5 Ir; C to 1 Ir (×3); O to 1 Ir"}, "after": {"eV_against_the_top_on_the_structures_mesh": -0.07, "parting_Ir1–O11_Å": 3.34, "bonded": "Ir to 5 Ir; C to 1 Ir (×3); O to 1 Ir"}}, "at_the_top": {"bonds_to_the_slab_Å": {"Ir1–Ir(s)": [2.62, 2.68, 2.71, 2.72, 2.78], "C2–Ir(s)": [2.06], "O6–Ir(s)": [2.02], "C7–Ir(s)": [2.17], "C8–Ir(s)": [2.14]}, "own_bonds_Å": {"Ir1–C2": 2.01, "C2–O3": 1.18, "Ir1–C4": 1.87, "C4–O5": 1.16, "O6–C7": 1.34, "C7–C8": 1.46, "C8–C10": 1.48, "C10–O11": 1.22, "C10–C12": 1.57, "C12–F13": 1.34, "C12–F14": 1.36, "C12–F15": 1.35, "C7–C16": 1.53, "C16–F17": 1.35, "C16–F18": 1.35, "C16–F19": 1.36}, "bader_charge_e": -0.93, "bader_charges_e": {"Ir1": 0.3, "C2": 0.79, "O3": -1.06, "C4": 0.94, "O5": -1.1, "O6": -0.98, "C7": 0.58, "C8": -0.12, "C10": 1.01, "O11": -1.09, "C12": 1.74, "F13": -0.63, "F14": -0.62, "F15": -0.62, "C16": 1.74, "F17": -0.64, "F18": -0.61, "F19": -0.64}, "work_function_eV": {"the_layer_alone": 4.73, "with_it": 5.42}, "wavenumbers_cm-1": "75i 25 43 44 53 66 69 80 82 93 98 114 119 123 133 181 212 213 224 236 286 299 315 342 388 399 409 420 464 477 480 493 496 513 550 573 614 674 679 721 784 816 951 1008 1050 1056 1078 1092 1132 1185 1208 1240 1353 1671 1786 1953 3103", "to_the_nearest_spectators_Å": ["H9–H(l) 1.87", "F17–H(l) 2.28", "O3–H(l) 2.38"], "structure_Å": "Ir1 0.00 0.00 0.76; C2 -1.65 0.39 1.83; O3 -2.08 0.40 2.93; C4 1.14 0.32 2.20; O5 1.80 0.56 3.12; O6 -2.20 -2.47 1.89; C7 -1.93 -3.78 1.97; C8 -0.57 -4.31 2.01; H9 -0.54 -5.25 2.56; C10 0.60 -3.48 2.37; O11 1.16 -2.60 1.73; C12 1.19 -3.82 3.78; F13 1.97 -2.83 4.23; F14 1.93 -4.96 3.70; F15 0.21 -4.03 4.69; C16 -2.96 -4.53 2.83; F17 -4.21 -4.46 2.32; F18 -3.01 -3.98 4.07; F19 -2.67 -5.85 2.98; Ir(s) 0.32 -1.44 -1.47; Ir(s) -0.24 1.29 -1.51; Ir(s) 2.21 0.35 -0.77; Ir(s) -1.85 -1.91 -0.02; Ir(s) -2.50 0.77 0.00; Ir(s) -1.35 -4.57 0.04; H(l) -0.33 -7.10 2.48; H(l) -5.12 -2.58 1.39; H(l) -3.35 2.35 2.45"}}, "notes": ["In RPBE the reactant lies above the free molecule at this structure, so barriers and rates from that state mean little there."], "doubts": ["Some of these results are doubtful; see the notes after them."], "notes_on_the_results": {"doubts": ["In rev-vdW-DF2 1 of 4 starts of Ir(hfac)(CO)2* on the clean face didn't stay as they were. The lowest of those became Ir(hfac)(CO)* + CO*, 0.40 eV below the given state, which may be short-lived."]}, "run_times": ["a search for a fragment's layers with the learned potential PET-MAD (240 atoms): 7,688 s on 16 vCPUs (Intel Xeon).", "anneals by molecular dynamics, and relaxations with a learned potential, and not DFT (160 atoms): 109 s on one shared H100.", "relaxations with a learned potential, and not DFT (160 atoms): 1 s on one shared H100.", "rev-vdW-DF2 relaxation of a slab in our DFT code, 4 runs (160 atoms): 364 to 693 s each on 16 vCPUs (AMD EPYC, Intel Xeon).", "rev-vdW-DF2 single point on a slab in our DFT code, with a search for lower electronic states, 4 runs (160 to 179 atoms): 87 to 1,054 s each on 16 vCPUs (AMD EPYC, Intel Xeon).", "a search for a fragment's poses with the learned potential PET-MAD (139 atoms): 3,022 s on 16 vCPUs (AMD EPYC).", "a search for a step's saddles with the learned potential PET-MAD, 2 runs (139 to 179 atoms): 3,294 to 4,512 s each on 16 vCPUs (Intel Xeon).", "a search for a fragment's poses among spectators with the learned potential PET-MAD (179 atoms): 2,840 s on 16 vCPUs (AMD EPYC).", "rev-vdW-DF2 search for a saddle and its ends in our DFT code, with the learned potential PET-MAD choosing the steps (179 atoms): 1,423 s on 16 vCPUs (AMD EPYC).", "r²SCAN+rVV10 single point on a slab in our DFT code, with a search for lower electronic states, 2 runs (160 to 179 atoms): 465 to 1,150 s each on 16 vCPUs (Intel Xeon).", "optB88-vdW single point on a slab in our DFT code, with a search for lower electronic states, 2 runs (160 to 179 atoms): 121 to 137 s each on 16 vCPUs (AMD EPYC, Intel Xeon).", "RPBE single point on a slab in our DFT code, with a search for lower electronic states, 2 runs (160 to 179 atoms): 87 to 177 s each on 16 vCPUs (AMD EPYC, Intel Xeon).", "rev-vdW-DF2 force constants of an adsorbate by finite differences in our DFT code, 4 runs (179 atoms): 1,630 to 3,834 s each on 16 vCPUs (Intel Xeon)."]}